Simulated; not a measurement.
{"formula": "OsP4", "space_group": "P-1", "property": "lattice thermal conductivity", "of": {"temperature_K": 600}, "method": {"name": "the phonons' Boltzmann equation with three-phonon, four-phonon and isotope scattering, and wave-like tunnelling between branches, on forces from r²SCAN", "program": "The DFT code, phono3py 4.13 and FourPhonon 1.3, with our own scripts for the force constants", "known_error": "In our test of r²SCAN near 300 K on 44 crystals that are bonded in three dimensions, it lay typically 13% above single crystals' measured values and 50% above polycrystals', and one in ten was off by a factor of 2."}, "notes": ["The conductivity is a mean over directions, for the perfect lattice as it is at 0 K, whether or not that survives to this temperature.", "The force constants were fitted to the forces in 142 randomly displaced supercells, with Born charges found by perturbation theory with r²SCAN.", "The strongest bonds set the cubic forces' share, which says little of a loosely held atom.", "The carriers' medians are weighted by the heat that each mode carries, and that of the free path needn't be the product of the other two. These medians follow whichever modes still carry the heat, so more scattering can raise them.", "Branches are counted from the lowest at each wavevector.", "The phonons' mesh has 539 wavevectors, and a listed mode's share of the heat is that of all its equivalent wavevectors together. The modes nearest Γ also stand for the longer waves that the mesh misses, so their shares, and those of the lowest frequencies, depend on the mesh.", "Tunnelling between branches is in the conductivity, and is left out of the shares of the heat and of the medians.", "The grains' walls are taken to scatter every phonon. The values by axis within one grain include tunnelling.", "An element's sites are numbered in the order in which the structure lists them.", "Wavevectors q are in the reciprocal axes of the conventional cell.", "The values leave out spin–orbit coupling.", "The remaining notes are on the crystal's structure and ground state.", "The gap in r²SCAN is typically 20 to 30% too narrow, by our tests."], "values": {"conductivity_W_per_m_K": 12, "conductivity_by_axis_W_per_m_K": {"a": 12, "b": 12, "c": 12}, "principal_conductivities_W_per_m_K": [12, 12, 13], "isotopically_pure_conductivity_W_per_m_K": 12, "conductivity_in_100_nm_grains_W_per_m_K": 6.4, "conductivity_by_axis_within_one_100_nm_grain_W_per_m_K": {"a": 6.4, "b": 6.5, "c": 6.4}, "frequency_below_which_heat_is_carried_in_100_nm_grains_cm-1": {"50%": 94, "90%": 219}, "percent_of_heat_by_the_lowest_three_branches_in_100_nm_grains": 75, "lattice_thermal_diffusivity_mm2_per_s": 4.8, "isochoric_heat_capacity_MJ_per_m3_K": 2.5, "heat_carriers": {"median_free_path_nm": 88, "median_speed_km_per_s": 4.0, "median_lifetime_ps": 20, "percent_of_heat_capacity_that_carries_half_the_heat": 0.73}, "frequency_below_which_heat_is_carried_cm-1": {"50%": 74, "90%": 137}, "percent_of_heat_by_frequency_cm-1": {"0 to 50": 24, "50 to 75": 26, "75 to 100": 23, "100 to 125": 13, "125 to 150": 6, "150 to 175": 1, "175 to 200": 0, "200 to 225": 1, "225 to 250": 1, "over 250": 4}, "percent_of_heat_by_branch": {"1": 38, "2": 25, "3": 23, "4": 3, "5": 2, "6": 1, "7 to 45": 8}, "modes_that_carry_the_most_heat": [{"branch": 3, "at": "q = (1/11, 0, 0)", "equivalent_wavevectors": 2, "frequency_cm-1": 44, "speed_km_per_s": 6.7, "lifetime_ps": 50, "percent_of_heat": 2.1}, {"branch": 1, "at": "q = (1/11, 0, 0)", "equivalent_wavevectors": 2, "frequency_cm-1": 29, "speed_km_per_s": 4.8, "lifetime_ps": 90, "percent_of_heat": 2.0}, {"branch": 3, "at": "q = (0, 0, 1/7)", "equivalent_wavevectors": 2, "frequency_cm-1": 45, "speed_km_per_s": 6.4, "lifetime_ps": 45, "percent_of_heat": 1.8}, {"branch": 1, "at": "q = (1/11, 0, −1/7)", "equivalent_wavevectors": 2, "frequency_cm-1": 34, "speed_km_per_s": 3.7, "lifetime_ps": 150, "percent_of_heat": 1.8}, {"branch": 3, "at": "q = (0, 1/7, 0)", "equivalent_wavevectors": 2, "frequency_cm-1": 51, "speed_km_per_s": 6.8, "lifetime_ps": 37, "percent_of_heat": 1.7}, {"branch": 1, "at": "q = (0, 1/7, −1/7)", "equivalent_wavevectors": 2, "frequency_cm-1": 30, "speed_km_per_s": 4.0, "lifetime_ps": 110, "percent_of_heat": 1.7}, {"branch": 1, "at": "q = (0, 1/7, 0)", "equivalent_wavevectors": 2, "frequency_cm-1": 30, "speed_km_per_s": 4.4, "lifetime_ps": 71, "percent_of_heat": 1.4}, {"branch": 3, "at": "q = (1/11, −1/7, 0)", "equivalent_wavevectors": 2, "frequency_cm-1": 62, "speed_km_per_s": 6.7, "lifetime_ps": 33, "percent_of_heat": 1.4}], "heat_capacity_weighted_anharmonic_linewidth_percent_of_frequency": 0.81, "cubic_forces_at_classical_thermal_displacements_percent_of_harmonic": 15, "four_phonon_percent_of_heat_carrying_phonons_scattering": 3, "tunnelling_percent_of_conductivity": 1}, "structure": {"cell": {"a": 4.735, "b": 7.177, "c": 7.567, "alpha": 111.22, "beta": 90.36, "gamma": 100.45}, "sites": [["Os", "1a", 0, 0, 0], ["Os", "2i", 0.0594, 0.6281, 0.3284], ["P", "2i", 0.1788, 0.1615, 0.7849], ["P", "2i", 0.2057, 0.7037, 0.8767], ["P", "2i", 0.2724, 0.4271, 0.4509], ["P", "2i", 0.3412, 0.9138, 0.5611], ["P", "2i", 0.3915, 0.1701, 0.2311], ["P", "2i", 0.4008, 0.6334, 0.1007]], "relaxed_in": "r²SCAN", "starting_structure": "a calculated one from the Materials Project"}, "ground_state": {"method": "r²SCAN", "program": "dft", "energy_above_hull_meV_per_atom": 0, "magnetic_order": "none"}, "notes_on_the_results": {"notes": ["The direction of the lowest principal value lies 24° from the normal to a and b.", "The conductivity would be 3% higher without four-phonon scattering, and unchanged in the relaxation-time approximation.", "Our own correction for the longest sound waves, which phono3py's mesh samples poorly, gives 14% of the conductivity.", "By the fitted force constants, the lowest optical mode at Γ is 146 cm⁻¹, with 94% of its kinetic energy on Os (94% on Os2); and the lowest mode of the waves that double the cell, at q = (0, 1/2, 0), is 95 cm⁻¹, moving the atoms mostly along c, with 72% of its kinetic energy on Os (72% on Os2) and 28% on P. A mode can be low because its atoms are heavy, so these shares needn't show which atom is held most loosely.", "A separate calculation of its harmonic spectrum, by frozen waves, found no imaginary mode at its own wavevectors."]}, "run_times": {"this_property": ["Drawing of randomly displaced supercells: 2 s on 4 vCPUs (AMD EPYC).", "r²SCAN single point, 136 runs: from 6 s (45 atoms, 12 k-points) to 22 s (75 atoms, 12 k-points) on 16 vCPUs (AMD EPYC), summing to 26 min.", "r²SCAN single point, 10 runs (45 atoms): from 17 s (2×2×2 k-mesh) to 21 s (8 k-points) on 4 vCPUs (AMD EPYC), summing to 3.3 min.", "r²SCAN DFPT permittivity and Born charges with their ground state (15 atoms, 72 k-points, further k-points of its own for the field's response): 68 s on 16 vCPUs (AMD EPYC).", "phono3py and FourPhonon, phonon Boltzmann transport with three-phonon scattering and randomly sampled four-phonon processes, after a fit of force constants to given forces (15 atoms, 539 three-phonon q-points): 9.7 min on 16 vCPUs (AMD EPYC).", "Together these used 10 vCPU-hours."]}}